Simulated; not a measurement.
{"formula": "Hf2V3Mo", "space_group": "R-3m", "property": "electron–phonon coupling and superconductivity", "method": {"name": "An attempt at harmonic phonons and their coupling to the electrons by linear response in r²SCAN, without spin–orbit coupling, and then at the isotropic Eliashberg equations, with an assumed μ* of 0.13, the conventional value (arXiv:cond-mat/9604124), which we take at the phonons' root mean square energy", "program": "dft", "known_error": "In our tests on 39 superconductors it gave 0.3 to 5.5 times the measured transition temperature, and typically 1.3 times, on 20 its λ was typically 1.5 times the value inferred from experiment, and a few metals that hardly superconduct, or don't, got transitions of up to 12 K."}, "notes": ["Spin fluctuations are left out, and if they are strong here they would lower the transition, or remove it.", "In our test, V and two compounds of Ni got three to five times their measured transitions, and other crystals that are rich in V, Cr or Ni may too."], "caution": "Some of these results are doubtful; see the notes after them.", "values": {"electron_phonon_coupling_lambda": null, "superconducting_temperature_K": null}, "structure": {"cell": {"a": 5.308, "c": 12.231}, "sites": [["Hf", "6c", 0, 0, 0.3743], ["V", "9d", 0.5, 0, 0.5], ["Mo", "3a", 0, 0, 0]], "relaxed_in": "r²SCAN", "starting_structure": "a calculated one from the Alexandria database"}, "ground_state": {"method": "r²SCAN", "program": "dft", "energy_above_hull_meV_per_atom": 0, "magnetic_order": "ferrimagnetic", "kind_of_order_is_decided_in_this_method": false}, "notes_on_the_results": {"notes": ["No value is given. The ground state has moments, which a run in PBEsol didn't keep, and this calculation is of the crystal without them.", "The run's numbers follow all the same. They may be far off.", "The DFT code relaxed the crystal again in r²SCAN, where its volume is 0.2% smaller. Linear response gave its harmonic phonons and their coupling to the electrons, on a mesh that stands for a supercell 12 Å wide. The electrons' smearing of 0.4 eV, with which the phonons were calculated, can hide a weak charge-density wave. For the sums over the Fermi surface, the phonons and their coupling were interpolated onto a much denser mesh.", "Coupling: λ = 0.78, with 1.46 states per eV per atom at r²SCAN's Fermi level. The density of states is averaged over much less than 0.1 eV, and a mean over that range differs from it. The phonons that couple have a logarithmic mean of 15.6 meV and a root mean square of 19.5 meV, so λ⟨ω²⟩ = 297 meV². That product goes inversely as the mass of the atoms that move, so it weighs light atoms most, and compares the strength of scattering only between crystals of like masses. The highest phonon is 38.1 meV.", "Phonons under 18.0 meV give half of λ. By wavevector, the 41% of the zone that couples most strongly gives half. The three lowest of the 18 branches give 33%. By the atoms that move, Hf gives 0.27, V gives 0.39 and Mo gives 0.12.", "Transition: the isotropic Eliashberg equations give 5.9 K with an assumed repulsion of μ* = 0.13 at the phonons' root mean square energy, 7.7 K with 0.10 and 4.4 K with 0.16. McMillan's formula gives 6.4 K, and Allen and Dynes's 6.7 K.", "The anisotropic equations, which let the gap vary over the Fermi surface as it can in a clean crystal, and follow the density of states away from the Fermi level, give 6.7 K. At a quarter of that temperature, the middle 90% of the states at the Fermi level have gaps of 0.81 to 1.28 meV, a spread of 46% of their mean.", "The coupling makes the electrons 1 + λ = 1.78 times as heavy, and with that their heat capacity over the temperature is γ = 36.82 mJ/(mol K²) per formula unit. The bands alone give a plasma energy of E = 3.2 eV and a Fermi speed of v = 0.21 × 10⁶ m/s, in the mean over directions. Without defects, the London penetration depth is then ħc√(1 + λ)/E = 82 nm. Mitrović's fit gives a superconducting gap of Δ = 0.933 meV for the isotropic transition, and so a coherence length of ħv/(πΔ(1 + λ)) = 26.7 nm.", "With an eighth of the points on the mesh for the Fermi surface, λ comes out within 1%, and the transition within 0.1 K. The full mesh's density of states is within 3% of the converged one. The phonons' own mesh wasn't refined. At q = (0, 0, 1.5) and q = (0.5, 0, 0.5) in the reciprocal axes of the cell that is given, where a distortion would double the primitive cell, the phonons are merely interpolated, so an instability there could be missed.", "The remaining notes are on the crystal's structure and ground state.", "The magnetic order is undecided, since the lowest states are too close to rank with confidence. DFT often gives a metal weak moments that the real one lacks, so this one's may not be real."]}, "run_times": {"this_property": ["r²SCAN single point, 2 runs (6 atoms): 5 s (108 k-points) and 13 s (1,024 k-points) on 4 vCPUs (Intel Xeon).", "r²SCAN relaxation (6 atoms, 432 k-points, 4 steps): 14 s on 4 vCPUs (Intel Xeon).", "r²SCAN DFPT electron–phonon coupling with its ground state, Boltzmann resistivity and Eliashberg equations (6 atoms, 432 k-points, 16-point q-mesh, 8,192-point fine k- and q-mesh): 15 min on 60 vCPUs (Intel Xeon).", "Together these used 16 vCPU-hours."]}}